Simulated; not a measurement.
{"formula": "K2Cd2OSe2", "space_group": "C2/m", "property": "lattice thermal conductivity", "of": {"temperature_K": 300}, "method": {"name": "the phonons' Boltzmann equation with three-phonon, four-phonon and isotope scattering, and wave-like tunnelling between branches, on forces from r²SCAN+rVV10", "program": "The DFT code, phono3py 4.13 and FourPhonon 1.3, with our own scripts for the force constants", "known_error": "In our test of r²SCAN near 300 K on 7 crystals with such strongly damped phonons, it was typically a factor of 1.4 from the measured value, and mostly too low."}, "notes": ["The crystal is taken as perfectly ordered, and any mixing of its elements on one kind of site, as in a solid solution, would usually lower the conductivity, and greatly if their masses differ widely.", "The conductivity is a mean over directions, for the perfect lattice as it is at 0 K, whether or not that survives to this temperature.", "The force constants were fitted to the forces in 206 randomly displaced supercells, with Born charges found by perturbation theory with r²SCAN.", "The strongest bonds set the cubic forces' share, which says little of a loosely held atom.", "The carriers' medians are weighted by the heat that each mode carries, and that of the free path needn't be the product of the other two. These medians follow whichever modes still carry the heat, so more scattering can raise them.", "Branches are counted from the lowest at each wavevector.", "The phonons' mesh has 1,530 wavevectors, and a listed mode's share of the heat is that of all its equivalent wavevectors together. The modes nearest Γ also stand for the longer waves that the mesh misses, so their shares, and those of the lowest frequencies, depend on the mesh.", "Tunnelling between branches is in the conductivity, and is left out of the shares of the heat and of the medians.", "Wavevectors q are in the reciprocal axes of the conventional cell.", "The remaining notes are on the crystal's structure and ground state.", "The gap of an oxide of Zn, Cd, In or tetravalent Sn in r²SCAN+rVV10 is often half the real one."], "caution": "Some of these results are doubtful; see the notes after them.", "structure": {"cell": {"a": 12.979, "b": 4.194, "c": 7.393, "beta": 120.93}, "sites": [["K", "4i", 0.4538, 0, 0.7124], ["Cd", "4i", 0.1815, 0, 0.0835], ["O", "2a", 0, 0, 0], ["Se", "4i", 0.1833, 0, 0.709]], "relaxed_in": "r²SCAN+rVV10", "starting_structure": "a calculated one from the Alexandria database"}, "values": {"conductivity_W_per_m_K": 1.2, "conductivity_by_axis_W_per_m_K": {"a": 1.3, "b": 1.4, "c": 0.96}, "principal_conductivities_W_per_m_K": [0.94, 1.4, 1.4], "isotopically_pure_conductivity_W_per_m_K": 1.3, "conductivity_in_100_nm_grains_W_per_m_K": 0.96, "conductivity_by_axis_within_one_100_nm_grain_W_per_m_K": {"a": 1.0, "b": 1.2, "c": 0.7}, "frequency_below_which_heat_is_carried_in_100_nm_grains_cm-1": {"50%": 37, "90%": 122}, "percent_of_heat_by_the_lowest_three_branches_in_100_nm_grains": 76, "lattice_thermal_diffusivity_mm2_per_s": 0.79, "isochoric_heat_capacity_MJ_per_m3_K": 1.59, "heat_carriers": {"median_free_path_nm": 21, "median_speed_km_per_s": 1.6, "median_lifetime_ps": 9.9, "percent_of_heat_capacity_that_carries_half_the_heat": 0.84}, "frequency_below_which_heat_is_carried_cm-1": {"50%": 31, "90%": 106}, "percent_of_heat_by_frequency_cm-1": {"0 to 20": 28, "20 to 40": 40, "40 to 60": 15, "60 to 80": 5, "80 to 100": 1, "100 to 120": 3, "120 to 140": 2, "140 to 160": 1, "over 160": 4}, "percent_of_heat_by_branch": {"1": 28, "2": 27, "3": 28, "4": 2, "5": 4, "6": 0, "7 to 21": 11}, "modes_that_carry_the_most_heat": [{"branch": 3, "at": "q = (1/5, 0, 0)", "equivalent_wavevectors": 2, "frequency_cm-1": 22, "speed_km_per_s": 3.6, "lifetime_ps": 56, "percent_of_heat": 4.0}, {"branch": 3, "at": "q = (1/5, 0, −1/9)", "equivalent_wavevectors": 2, "frequency_cm-1": 19, "speed_km_per_s": 3.3, "lifetime_ps": 47, "percent_of_heat": 2.8}, {"branch": 1, "at": "q = (0, 0, 1/9)", "equivalent_wavevectors": 2, "frequency_cm-1": 9, "speed_km_per_s": 1.6, "lifetime_ps": 200, "percent_of_heat": 2.8}, {"branch": 2, "at": "q = (0, 1/17, 1/9)", "equivalent_wavevectors": 4, "frequency_cm-1": 12, "speed_km_per_s": 1.6, "lifetime_ps": 120, "percent_of_heat": 2.7}, {"branch": 3, "at": "q = (0, 1/17, 0)", "equivalent_wavevectors": 2, "frequency_cm-1": 17, "speed_km_per_s": 3.7, "lifetime_ps": 37, "percent_of_heat": 2.2}, {"branch": 3, "at": "q = (1/5, 1/17, −1/9)", "equivalent_wavevectors": 4, "frequency_cm-1": 23, "speed_km_per_s": 3.1, "lifetime_ps": 21, "percent_of_heat": 1.8}, {"branch": 1, "at": "q = (1/5, 1/17, 0)", "equivalent_wavevectors": 4, "frequency_cm-1": 13, "speed_km_per_s": 1.7, "lifetime_ps": 58, "percent_of_heat": 1.5}, {"branch": 3, "at": "q = (0, 0, 1/9)", "equivalent_wavevectors": 2, "frequency_cm-1": 17, "speed_km_per_s": 3.0, "lifetime_ps": 31, "percent_of_heat": 1.5}], "heat_capacity_weighted_anharmonic_linewidth_percent_of_frequency": 5.4, "that_linewidth_without_four_phonon_scattering_percent": 3.5, "cubic_forces_at_classical_thermal_displacements_percent_of_harmonic": 25, "four_phonon_percent_of_heat_carrying_phonons_scattering": 14, "tunnelling_percent_of_conductivity": 12}, "ground_state": {"method": "r²SCAN+rVV10", "program": "dft", "energy_above_hull_meV_per_atom": 31, "magnetic_order": "none"}, "notes_on_the_results": {"notes": ["The direction of the lowest principal value lies 14° from c.", "The conductivity would be 36% higher without four-phonon scattering, and 1% lower in the relaxation-time approximation. The rise without four-phonon scattering is more than those collisions' share suggests, partly since it rests on modes with little other scattering, which are sampled coarsely.", "Our own correction for the longest sound waves, which phono3py's mesh samples poorly, gives 11% of the conductivity.", "The grains' walls are taken to scatter every phonon. The conductivity in grains includes 0.15 W/(m K) of tunnelling, which was calculated again with the walls' scattering added to the modes' widths. The values by axis within one grain include tunnelling.", "Tunnelling isn't calculated again for the mean values without four-phonon scattering and with one isotope of each element, but is held at 0.15 W/(m K).", "By the fitted force constants, the lowest optical mode at Γ is 64 cm⁻¹, with 70% of its kinetic energy on Cd, 19% on Se and 11% on K; and the lowest mode of the waves that double the cell, at q = (0, 0, 1/2), is 29 cm⁻¹, moving the atoms mostly along a, with 57% of its kinetic energy on Cd, 30% on Se and 11% on K. Under 40 cm⁻¹ the fit can be off by tens of cm⁻¹, and can hide a weak instability. A mode can be low because its atoms are heavy, so these shares needn't show which atom is held most loosely.", "At 300 K its phonons are strongly damped. Heat then also shifts their frequencies, which is left out, and can change the value by a third or more.", "A separate calculation of its harmonic spectrum, by frozen waves, found no imaginary mode at its own wavevectors."]}, "run_times": {"this_property": ["Drawing of randomly displaced supercells: 2 s on 4 vCPUs (Intel Xeon).", "r²SCAN+rVV10 single point, 154 runs: from 6 s to 29 s (both of those: 28 atoms, 12 k-points) on 16 vCPUs, summing to 36 min.", "r²SCAN+rVV10 single point, 56 runs: from 23 s (21 atoms, 12 k-points) to 41 s (28 atoms, 9 k-points) on 4 vCPUs (Intel Xeon), summing to 28 min.", "r²SCAN DFPT permittivity and Born charges with their ground state (7 atoms, 108 k-points, further k-points of its own for the field's response): 60 s on 16 vCPUs (Intel Xeon).", "phono3py and FourPhonon, phonon Boltzmann transport with three-phonon scattering and randomly sampled four-phonon processes, after a fit of force constants to given forces (7 atoms, 1,530 three-phonon q-points): 7.8 min on 16 vCPUs (AMD EPYC).", "Together these used 14 vCPU-hours."]}}